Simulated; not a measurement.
{"property": "migration barrier of a dopant or an impurity", "host": "Nb", "host_structure": "bcc", "guest": "W", "defect": "W on a site of Nb, paired with a vacancy of Nb", "definition": "The highest point of the lowest path that was found on which the guest can travel without end in at least one direction, counted from the defect's lowest form (a form is a relaxed local minimum). As for diffusion in equilibrium, the path needn't pass through that form, though a guest that starts there has to get out of it first. Only paths on which the vacancy stays within 4.7 Å of the guest's site count, so the path has any way that the vacancy needs round the guest as well as their exchange. It leaves out the energy to form the vacancy.", "method": "Plane-wave PAW DFT in our DFT code, on the host's r²SCAN lattice, with the supercell fixed and all atoms free. Forms were relaxed from many starts and joined by climbing-image elastic bands, in r²SCAN at 420 eV, in 128 sites with 2×2×2 k-points. In all it took 8 relaxations and 9 bands in r²SCAN. r²SCAN's barrier is from single points on the deciding structures, at 520 eV with 4×4×4 k-points. It has no spin polarisation. There is no zero-point, thermal, spin–orbit or added dispersion term.", "known_errors": "r²SCAN missed 10 measured activation energies of solutes in Cu and Al by 0.23 eV on average (at worst 0.56 too low). No other host was checked. The search can miss a lower form or path. A second one, with other random starts and twice the effort, moved 3 of 97 barriers by over 0.1 eV. VASP, on the same structures, came within 0.02 eV of 18 r²SCAN barriers of closed-shell defects in hosts with a gap, on average, and 0.11 at worst.", "migration_barrier_eV": {"r2SCAN": 1.38}, "r2SCAN_barrier_is_for_travel": "in all three dimensions", "highest_hop_in_which_the_guest_moves": {"top_over_the_lowest_form_eV": {"r2SCAN": 1.38}, "top_over_its_own_lower_end_in_r2SCAN_as_relaxed_eV": 1.1}, "diffusion_by_thermal_vacancies": {"about": "The activation energy is the formation energy, less the binding (positive if they attract), plus the migration barrier, all in r²SCAN.", "r2SCAN_vacancy_formation_eV": 2.82, "r2SCAN_binding_of_the_lowest_pair_eV": 0.09, "r2SCAN_activation_energy_eV": 4.11}, "directions": {"about": "These are r²SCAN's as relaxed, and those by extent count from form A. Directions and planes are in the conventional cell, and stand for their equivalents, which together may span more dimensions than one path does. All but the lowest had a lighter search, and so are upper bounds.", "r2SCAN_barriers_by_extent_of_travel_eV": {"in all three dimensions": 1.4}}, "path": {"about": "Structures and energies here are r²SCAN's as relaxed, before the final single points, and energies count from form A. A letter stands for all of a form's copies by symmetry, and a hop may be taken either way. Up to five of the lowest forms are listed, with those on the path. Other atoms than those named may lie well off their sites.", "forms": {"A": {"r2SCAN_energy_eV": 0.0, "is": "W on a site of Nb, with a site of Nb empty 3.3 Å from its own. Nearest to the guest are 8 Nb at 2.78 to 2.81 Å and 5 Nb at 3.25 to 3.28 Å."}, "B": {"r2SCAN_energy_eV": 0.12, "is": "W on a site of Nb, with a site of Nb empty 4.7 Å from its own. Nearest to the guest are 8 Nb at 2.81 to 2.83 Å and 6 Nb at 3.28 to 3.32 Å."}, "C": {"r2SCAN_energy_eV": 0.3, "is": "W on a site of Nb, with a site of Nb empty 2.9 Å from its own. Nearest to the guest are 7 Nb at 2.78 to 2.88 Å and 6 Nb at 3.18 to 3.28 Å."}}, "hops": [{"hop": 1, "between": ["C", "A"], "largest_moves": "Nb by 2.4 Å", "r2SCAN_energies_along_it_eV": [0.3, 0.37, 0.43, 0.57, 0.13, 0.03, 0.0]}, {"hop": 2, "between": ["C", "C"], "largest_moves": "W by 3.0 Å", "r2SCAN_energies_along_it_eV": [0.3, 0.34, 0.51, 1.13, 1.4, 1.13, 0.51, 0.34, 0.3], "is_the_highest": true}], "a_sequence_of_hops_that_repeats": [1, 2, 1], "at_the_highest_saddle": "Nearest to the guest are 6 Nb at 2.78 Å and at least 6 Nb at 3.47 Å."}, "r2SCAN_as_relaxed_by_sites_in_the_supercell_eV": {"128": 1.4}, "structures": {"about": "The cells are the host's r²SCAN ones. The atoms are those within 4.5 Å of the guest, in Å from it, as r²SCAN relaxed them. The saddle needn't lie beside the lowest form.", "space_group": "Im-3m (229)", "conventional_cell_ang": [[3.303, 0.0, 0.0], [0.0, 3.303, 0.0], [0.0, 0.0, 3.303]], "supercell_ang": [[0.0, 13.213, 0.0], [13.213, 0.0, 0.0], [0.0, 0.0, -13.213]], "lowest_form": ["W 0.00 0.00 0.00", "Nb -1.55 -1.64 1.64", "Nb -1.55 1.63 -1.64", "Nb -1.55 1.64 1.64", "Nb -1.55 -1.64 -1.64", "Nb 1.76 1.55 -1.55", "Nb 1.76 -1.55 1.55", "Nb 1.76 1.55 1.55", "Nb 1.76 -1.55 -1.55", "Nb -3.25 0.00 0.00", "Nb 0.07 0.00 3.28", "Nb 0.07 3.28 0.00", "Nb 0.07 -3.28 0.00", "Nb 0.07 0.00 -3.28"], "highest_saddle": ["W 0.00 0.00 0.00", "Nb -0.82 2.53 0.82", "Nb -2.53 0.82 -0.82", "Nb -0.82 -0.82 -2.53", "Nb 2.53 -0.82 0.82", "Nb 0.82 -2.53 -0.82", "Nb 0.82 0.82 2.53", "Nb -2.38 0.85 2.38", "Nb -0.85 2.38 -2.38", "Nb -2.38 -2.38 -0.85", "Nb 2.38 -0.85 -2.38", "Nb 0.85 -2.38 2.38", "Nb 2.38 2.38 0.85", "Nb 2.30 2.30 -2.30", "Nb -2.30 -2.30 2.30", "Nb 0.77 0.77 -4.13", "Nb -4.13 -0.77 0.77", "Nb 0.77 4.13 -0.77", "Nb -0.77 -4.13 0.77", "Nb -0.77 -0.77 4.13", "Nb 4.13 0.77 -0.77"]}, "warnings_in_any_run_including_those_set_aside": {"cutoff_below_recommended": "The cutoff of 420 eV is below the recommended 500 eV."}, "run_times": ["a stretch of the search, which is many r²SCAN relaxations and elastic bands, in our DFT code, 2 runs (127 atoms): 2,727 to 6,489 s each on 32 vCPUs (AMD EPYC).", "r²SCAN single point, at the higher cutoff and on the finer mesh, in our DFT code, 4 runs (127 atoms): 517 to 601 s each on 16 vCPUs (AMD EPYC).", "r²SCAN relaxation and single point of a cell without the pair, in our DFT code, 3 runs (127 to 128 atoms): 572 to 763 s each on 16 vCPUs (AMD EPYC)."]}